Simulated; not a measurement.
{"formula": "C18H18Cu3N18Na2O6", "space_group": "P-1", "property": "band gap", "method": {"name": "HSE06, without phonons or spin–orbit coupling", "program": "dft", "known_error": "In our tests on nine magnetic oxides of copper, HSE06's gap was always wider than the measured one, by 1.4 eV on average."}, "notes": ["The least direct gap is taken within one spin.", "Coordinates of k are in the reciprocal axes of the conventional cell.", "The remaining notes are on the crystal's structure and ground state.", "r²SCAN makes azides too stable beside N₂. So an azide can seem stable though the real one would release energy by giving off N₂.", "r²SCAN+rVV10 can choose the wrong magnetic order, or give one to a crystal that really has none."], "caution": "The crystal's structure or ground state is in some doubt; see the notes after the results.", "values": {"band_gap_eV": 2.15, "gap_type": "indirect", "valence_top_at": "zone-boundary point k = (0.5, 0, 0.5)", "conduction_bottom_at": "zone-boundary point k = (0, 0.5, 0)", "least_direct_gap_eV": 2.19, "least_direct_gap_at": "zone-boundary point k = (0.5, 0, 0.5)", "sizes_of_the_largest_moments_within_atomic_spheres_μB": {"Cu": 0.76}}, "structure": {"cell": {"a": 8.945, "b": 9.205, "c": 10.497, "alpha": 62.95, "beta": 69.78, "gamma": 66.97}, "sites": [["Na", "2i", 0.3253, 0.8979, 0.1411], ["Cu", "1a", 0, 0, 0], ["Cu", "2i", 0.0485, 0.549, 0.102], ["C", "2i", 0.0352, 0.1408, 0.3088], ["C", "2i", 0.0409, 0.8764, 0.7811], ["C", "2i", 0.0508, 0.7522, 0.615], ["C", "2i", 0.2095, 0.7809, 0.7881], ["C", "2i", 0.2182, 0.6589, 0.623], ["C", "2i", 0.2912, 0.0529, 0.3876], ["C", "2i", 0.2954, 0.7887, 0.8753], ["C", "2i", 0.2959, 0.6734, 0.7066], ["C", "2i", 0.4634, 0.9392, 0.3566], ["O", "2i", 0.05, 0.0237, 0.1486], ["O", "2i", 0.1962, 0.0467, 0.3047], ["O", "2i", 0.2387, 0.8721, 0.9569], ["N", "2i", 0.0638, 0.2658, 0.8294], ["N", "2i", 0.1028, 0.2891, 0.7011], ["N", "2i", 0.1403, 0.3969, 0.9893], ["N", "2i", 0.1448, 0.3028, 0.5805], ["N", "2i", 0.2509, 0.4704, 0.1722], ["N", "2i", 0.2697, 0.2919, 0.9815], ["N", "2i", 0.272, 0.5453, 0.2294], ["N", "2i", 0.2992, 0.6136, 0.2844], ["N", "2i", 0.3937, 0.1886, 0.9734], ["H", "2i", 0.0086, 0.2614, 0.4517], ["H", "2i", 0.2324, 0.0083, 0.5035], ["H", "2i", 0.283, 0.577, 0.5607], ["H", "2i", 0.2904, 0.1845, 0.3527], ["H", "2i", 0.4266, 0.7134, 0.8698], ["H", "2i", 0.4241, 0.6017, 0.7131], ["H", "2i", 0.4611, 0.8086, 0.3916], ["H", "2i", 0.4558, 0.0639, 0.5841], ["H", "2i", 0.4806, 0.0152, 0.7598]], "relaxed_in": "r²SCAN+rVV10", "starting_structure": "a measured one from the Crystallography Open Database"}, "ground_state": {"method": "r²SCAN+rVV10", "program": "dft", "energy_above_hull_meV_per_atom": 374, "band_gap_eV": 0.97, "magnetic_order": "ferromagnetic", "kind_of_order_is_decided_in_this_method": false}, "notes_on_the_results": {"notes": ["Both edges belong to the minority spin.", "The remaining notes are on the crystal's structure and ground state.", "Its volume ends 6% smaller than in the measured structure from which it began. The calculation leaves out thermal and zero-point expansion.", "The magnetic order is undecided, since the lowest states are too close to rank with confidence."]}, "run_times": {"this_property": ["HSE06 single point with band energies (65 atoms, 12 k-points, bands at 7 k-points, spin-polarised): 85 s on 32 vCPUs (AMD EPYC)."]}}